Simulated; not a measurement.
{"formula": "RhGe2", "space_group": "C2/m", "property": "relaxed structure and formation energy", "method": {"name": "r²SCAN", "program": "dft", "known_error": "On alloys and other crystals with few anions or none in our tests, it missed measured formation enthalpies by 0.05 eV per atom and volumes by 1.5% on average. Its competing phases and elements may have used any of our builds. Put on one zero, their energies agreed within 0.13 meV per atom in nine of ten, but about one magnetic run in fifty ended in another state."}, "notes": ["A learned potential took the relaxation's first steps, and DFT finished it. No distortion of lower symmetry was looked for, except any that an order of spins or orbitals brings, so the crystal may be unstable against one.", "The hull is built from a list of measured and predicted phases of these elements, in the same method. Most of those were relaxed by a learned potential and then loosely by DFT, which in a few left the potential's cell as it was.", "In our tests the cohesive energies of 22 transition metals missed by 0.4 eV per atom on average, and a compound carries its elements' errors in proportion.", "The states at the Fermi level are averaged over about 0.1 eV.", "A label such as Ge1 counts that element's sites, in the structure's order.", "The formation energy is relative to fcc Rh and diamond Ge."], "structure": {"cell": {"a": 8.638, "b": 3.463, "c": 7.51, "beta": 120.05}, "sites": [["Rh", "4i", 0.1547, 0, 0.2001], ["Ge", "4i", 0.1567, 0, 0.5462], ["Ge", "4i", 0.4042, 0, 0.1071]], "relaxed_in": "r²SCAN", "before_relaxation": {"source": "a calculated one from the Alexandria database", "space_group": "C2/m", "cell": {"a": 8.783, "b": 3.46, "c": 7.588, "beta": 120}, "sites": [["Rh", "4i", 0.1536, 0, 0.1998], ["Ge", "4i", 0.1556, 0, 0.5461], ["Ge", "4i", 0.4045, 0, 0.1105]]}}, "values": {"formation_energy_eV_per_atom": -0.305, "energy_above_hull_meV_per_atom": 67, "cohesive_energy_eV_per_atom": 4.7, "band_gap_eV": 0.0, "states_at_fermi_level_per_eV_per_atom": 0.27, "unenhanced_sommerfeld_coefficient_mJ_per_K2_per_mol_of_atoms": 0.64, "density_g_per_cm3": 8.48, "volume_Å3_per_atom": 16.2, "magnetic_order": "none", "dimensions_of_bonding": 3, "is_polar": false, "nearest_neighbours_Å": {"Ge–Ge": 2.43, "Rh–Ge": 2.48}, "neighbours": {"Rh": "8 Ge at 2.48 to 2.72 Å and 1 Rh at 2.85 Å", "Ge1": "3 Ge (1 at 2.43 and 2 at 2.68 Å) and 3 Rh (2 at 2.48 and 1 at 2.59 Å)", "Ge2": "5 Rh (3 at 2.58 and 2 at 2.72 Å) and 3 Ge (1 at 2.83 and 2 at 2.90 Å)"}, "lowest_mixture_of_other_formulas": [{"formula": "RhGe", "space_group": "Pnma", "share_of_atoms": 0.667, "formation_energy_eV_per_atom": -0.558, "structure_is_from": "the Materials Project"}, {"formula": "Ge", "share_of_atoms": 0.333}], "energy_above_that_mixture_meV_per_atom": 67}, "notes_on_the_results": {"notes": ["Another structure of this formula, one built by analogy in space group Cmce, lies 2 meV per atom below the crystal, which counts as a tie, and has nearly the same volume.", "The relaxed crystal is itself among the listed phases, one from Alexandria.", "No lower state came from starting with parallel spins."]}, "run_times": {"relaxation_and_ground_state": ["The learned potential PET-MAD, first guess at the structure, which DFT may not use (6 atoms): 16 s on 4 vCPUs (AMD EPYC).", "r²SCAN single point, 5 runs (6 atoms): from 7 s (320 k-points, light settings) to 17 s (960 k-points) on 4 vCPUs (AMD EPYC), summing to 60 s.", "r²SCAN relaxation, 2 runs (6 atoms): 9 s (432 k-points, 6 steps) and 14 s (960 k-points, 5 steps) on 16 vCPUs (AMD EPYC).", "r²SCAN single point with band energies (6 atoms, 480 k-points, bands at 614 k-points): 12 s on 16 vCPUs (AMD EPYC).", "Together these used 14 vCPU-minutes."]}}